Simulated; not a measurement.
{"formula": "AgCSO3F3", "space_group": "R-3", "property": "surface energy and band edges", "of": {"face": "(1 1 -2 0)", "termination": "half a plane of Ag2C2S2, with F at 0.52 Å beneath it as cut"}, "method": {"name": "r²SCAN+rVV10 on a slab, with HSE06 for the band edges that are marked so", "program": "dft", "known_error": "In our tests on ten faces, ionisation energies were on average 0.4 eV off in HSE06 and 0.8 in r²SCAN, and up to 1.1 and 1.7 too low (MgO), and seven faces' affinities 0.3 and 0.4 eV off on average, and up to 0.9 and 1.2; the surface energy is untested."}, "notes": ["Layers, chains or molecules can stay where the learned potential left them, with forces under the limit, so the outer atoms' moves are unsure.", "The cut leaves half of one plane on each side, and a face that ends in a whole plane can have very different values.", "The cut breaks 6.2 Ag–O (2.46 to 2.48 Å), 2.1 C–F (1.33 Å), 2.1 C–S (1.85 Å) and 2.1 S–O (1.46 Å) bonds per nm², for the two new faces together.", "The slab is bare and stoichiometric. A learned potential (PET-OMat) chose its cut and starting positions, from which r²SCAN+rVV10 relaxed it, with its middle held. A reconstruction may have been missed.", "The remaining notes are on the crystal's structure and ground state.", "r²SCAN+rVV10 puts Cu's and Ag's filled d levels too high, so such a compound's gap is typically 0.8 to 1.5 eV too narrow, and can close."], "caution": "Some of these results are doubtful; see the notes after them.", "values": {"surface_energy_J_per_m2": 0.18, "ionisation_energy_eV": 6.7, "electron_affinity_eV": 3.38, "ionisation_energy_hse06_eV": 7.67, "electron_affinity_hse06_eV": 2.95, "gap_at_face_eV": 3.33, "tensile_surface_stress_averaged_over_directions_N_per_m": 0.0, "outer_atoms_move_out_from_slab_middle_A": {"S": 0.14, "Ag": -0.34, "C": -1.4}}, "structure": {"cell": {"a": 5.147, "c": 32.538}, "sites": [["Ag", "6c", 0, 0, 0.1654], ["C", "6c", 0, 0, 0.3831], ["S", "6c", 0, 0, 0.4399], ["O", "18f", 0.0072, 0.2784, 0.451], ["F", "18f", 0.0277, 0.2562, 0.6304]], "relaxed_in": "r²SCAN+rVV10", "starting_structure": "a measured one from the Crystallography Open Database", "slab": {"atoms": 126, "thickness_A": 18.0, "surface_cell": {"a": 8.91, "b": 11.25, "gamma": 74.7}}}, "ground_state": {"method": "r²SCAN+rVV10", "program": "dft", "energy_above_hull_meV_per_atom": 127, "magnetic_order": "none"}, "notes_on_the_results": {"notes": ["Relaxing forms new C–O bonds of 1.18 Å.", "It moves F atoms by up to 1.7 Å, so the values are of a face that has rearranged, and may no longer end as it was cut.", "The remaining notes are on the crystal's structure and ground state.", "Its volume ends 6% smaller than in the measured structure from which it began. The calculation leaves out thermal and zero-point expansion."]}, "run_times": {"this_property": ["The learned potential PET-OMat, first guess at the structure, which DFT may not use (18 atoms): 9 s on 4 vCPUs (AMD EPYC).", "The learned potential PET-OMat, screening and relaxations of candidate slabs, 4 runs: from 63 s (at most 128 atoms, 1 face) to 14 min (at most 128 atoms, 14 faces) on 16 vCPUs (AMD EPYC), summing to 29 min.", "r²SCAN+rVV10 relaxation in a fixed cell, 8 runs (cell with vacuum): from 8 s (18 atoms, 16 k-points, 6 steps) to 2.0 min (90 atoms, 8 k-points, 12 steps) on 16 vCPUs (AMD EPYC), summing to 8.9 min.", "r²SCAN+rVV10 single point, 5 runs (18 atoms): from 7 s (16 k-points, cell with vacuum) to 17 s (48 k-points) on 4 vCPUs (AMD EPYC), summing to 60 s.", "r²SCAN+rVV10 single point, 10 runs (cell with vacuum): from 10 s (36 atoms, 16 k-points) to 54 s (126 atoms, 6 k-points) on 16 vCPUs (AMD EPYC), summing to 4.8 min.", "r²SCAN+rVV10 single point with band energies, 4 runs (cell with vacuum): from 16 s (36 atoms, 16 k-points, bands at 14 k-points) to 2.2 min (126 atoms, 6 k-points, bands at 17 k-points) on 16 vCPUs (AMD EPYC), summing to 5.0 min.", "r²SCAN+rVV10 single point with band energies, 2 runs (18 atoms, bands at 1 k-point): 7 s (25 k-points) and 8 s (32 k-points) on 4 vCPUs (AMD EPYC).", "HSE06 single point with band energies (18 atoms, 25 k-points, bands at 1 k-point): 17 s on 16 vCPUs (AMD EPYC).", "HSE06 single point, 4 runs (cell with vacuum): from 12 s (18 atoms, 9 k-points) to 3.1 min (90 atoms, 4 k-points) on 16 vCPUs (AMD EPYC), summing to 6.5 min.", "Together these used 15 vCPU-hours.", "These runs were for 4 cuts of its faces together."]}}